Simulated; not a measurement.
{"formula": "MgCdSi2P4", "space_group": "I-4", "property": "point defect", "of": {"defect": "Cd on Mg's site"}, "method": {"name": "r²SCAN supercell at one k-point, searched from several starting structures in PBEsol, corrected for its size, and set against HSE06's band edges", "program": "VASP 6.6.1, with our DFT code for the band edges and the permittivity, and pydefect 0.10.1 for the correction", "known_error": "This sort of defect wasn't checked systematically, but donors' levels deeper than 0.1 eV were 0.4 eV from measured ones on average, and anion vacancies' 0.6 eV; formation energies were 0.5 eV off for Schottky and Frenkel pairs, nearly all in halides, and a like calculation of neutral oxygen vacancies was 0.8 eV off."}, "notes": ["Charges from +2 to −2 were calculated, in a supercell of 48 atoms whose images lie 10.4 Å apart. There, at one mean-value k-point, away from Γ, VASP relaxed 13 defect structures with PBEsol, and then, with r²SCAN, the best at each charge that the defect held. A relaxation stops, often at its first step in the second functional, once it is predicted to gain under 4 meV more in the first or 8 meV in the second, and that gain is counted. One that runs out of steps may have up to 50 meV left. The size correction (after Kumagai and Oba) uses a static permittivity of 10.9 to 11.1 by axis.", "The remaining notes are on the crystal's structure and ground state.", "The gap in r²SCAN is typically 20 to 30% too narrow, by our tests."], "caution": "Some of these results are doubtful; see the notes after them.", "structure": {"cell": {"a": 5.702, "c": 10.355}, "sites": [["Mg", "2a", 0, 0, 0], ["Cd", "2c", 0, 0.5, 0.25], ["Si", "2b", 0, 0, 0.5], ["Si", "2d", 0, 0.5, 0.75], ["P", "8g", 0.2056, 0.253, 0.6231]], "relaxed_in": "r²SCAN", "starting_structure": "a calculated one from the Open Quantum Materials Database"}, "values": {"host_band_gap_eV": 2.11, "stable_charges": [0], "transition_levels": [], "formation_energy_with_fermi_level_at_valence_band_top_eV": {"+2": 0.78, "+1": 0.27, "0": 0.04}, "formation_energy_with_fermi_level_in_mid_gap_eV": 0.04, "growth_for_these_energies": {"favours_the_defect": "most", "chemical_potentials_from_elements_at_0_K_eV": {"Cd": 0.0, "Mg": -0.96}, "in_equilibrium_with": ["solid CdSiP₂ from the Materials Project"]}, "opposite_growth": {"chemical_potentials_from_elements_at_0_K_eV": {"Cd": -0.08, "Mg": -1.01}, "in_equilibrium_with": ["solid MgSiP₂ from the Materials Project"], "adds_to_formation_energy_eV": 0.03}}, "ground_state": {"method": "r²SCAN", "program": "our DFT code", "energy_above_hull_meV_per_atom": 0, "magnetic_order": "none"}, "notes_on_the_results": {"notes": ["Aligned by the mean electrostatic potential, HSE06's valence-band top lies 0.30 eV below r²SCAN's, and its conduction-band bottom 0.08 eV above r²SCAN's, whose gap is 1.73 eV with the supercell's settings. Unless it is said below, a deep level stays put while those edges move, so its depth changes by that edge's shift.", "The defect is neutral at every Fermi level, with no level in the gap. No positive state was found to be stable in the gap (though the crossing (+1/0) lies only 0.23 eV inside the valence band).", "At a charge of 0, it has 4 P at 2.57 Å, where Mg had 4 P at 2.54 Å.", "At a charge of +2 and +1, where it isn't stable, the last carriers may be the band's own, which only so small a cell holds near the defect. An electron that might trap itself beside it wasn't sought. Only the nearest neighbours are listed, so longer bonds may be left out."]}, "run_times": {"this_property": ["Our DFT code, r²SCAN single point (8 atoms, 4×4×4 k-mesh): 4 s on 4 vCPUs (AMD EPYC 9R05).", "Our DFT code, HSE06 single point with band energies (8 atoms, 4×4×4 k-mesh, bands at 2 k-points): 31 s on 16 vCPUs (AMD EPYC).", "Our DFT code, r²SCAN single point with band energies (8 atoms, 5×5×5 k-mesh, bands at 4 k-points): 8 s on 4 vCPUs (Intel Xeon 6975P-C).", "Our DFT code, r²SCAN DFPT Γ-point phonons, permittivity and Born charges with their ground state (8 atoms, 5×5×5 k-mesh, further k-points of its own for the field's response): 2.2 min on 4 vCPUs (Intel Xeon Platinum 8488C).", "pydefect, finite-size charge corrections, 14 runs: 2 to 4 s each on 4 vCPUs, summing to 33 s.", "Its runs, timed or not, include those on the perfect crystal, and any on an element, but not those behind its hull of competing phases."]}}